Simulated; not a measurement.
{"defect": "N in place of O", "place": "2.3 Å into the amorphous InGa₃Zn₂O₈ from interface 1, amorphous InGa₃Zn₂O₈ under amorphous HfO₂", "stack": "amorphous HfO₂ on amorphous InGa₃Zn₂O₈", "series": ["N on the O site in a stack of amorphous HfO₂ on amorphous InGa₃Zn₂O₈, by its depth at interface 1, amorphous InGa₃Zn₂O₈ under amorphous HfO₂"], "model": "The clean cell has 260 atoms and is 11.0 × 11.0 Å in the plane. It repeats 14 Å of amorphous InGa₃Zn₂O₈ and 12 Å of amorphous HfO₂, with no vacuum. The periodic stack has 14 Å of amorphous InGa₃Zn₂O₈ and 12 Å of amorphous HfO₂, with two abrupt interfaces and no hydrogen. Both glasses were melted and quenched together, with walls to keep their cations from mixing, on the learned potential NEP89, and then annealed on the learned potential PET-MAD, while a restraint kept the layers from polarising along the normal. This one was chosen from 8 that r²SCAN relaxed, by their energies, gaps, built-in fields and odd coordinations. It was quenched as InGaZnO₄, and Ga then replaced half of the In, evenly in depth and on the sites with fewer neighbours. r²SCAN aged it by keeping whichever of 601 local disturbances lowered it, and relaxed its atoms and its period at a fixed area. The glass rearranged on that replacement, with atoms moving by up to 2.3 Å, so a site may have other neighbours than in the InGaZnO₄ stack. It is one model of many possible local structures.", "method": "Plane-wave PAW DFT in our DFT code, with waves that fade out about a cutoff of 510 eV and end at 561, the one k-point (¼, ¼, ¼) and 0.01 eV of Gaussian smearing. The meta-GGA r²SCAN and the screened hybrid HSE06 each relaxed all the atoms, at a fixed lattice. The learned potential PET-MAD, which knows no charge, relaxed 48 starts near this site and proposed 20 forms. Rough neutral single points, and then the relaxed states' orbitals, suggested which charges could be stable with the Fermi level between about 0.0 and 3.1 eV on HSE06's scale below. No charge past ±4 was tried, nor past ±2 in a cell that differs from the clean one only by an O atom or an added H. This case is an exception, as its search went on to +5. r²SCAN relaxed the likeliest forms, and some that were built by rule, with the charge +5, +4, +3, +2, +1, 0 or −1. In each charge that it held, it also relaxed any new form among the lowest two that another learned potential found from those forms and 32 or more distortions. That search had two rounds, whose starts and forms are counted together, repeats included. The second had more and other distortions, and handed up to twice as many forms to r²SCAN. In the end, in the model of the images, one Gaussian and its dipole were replaced, unless that gave a lower energy, by three Gaussian charges of either sign, at the defect's centre and 4 Å above and below it, which add up to its own and are fitted to the far atoms' potential. The forms were then ranked again. HSE06 relaxed the lowest of them and further starts, with the charge +5, +4, +3, +2, +1, 0 or −1. Each charge's lowest state was then solved again, in every functional, with a free spin and a search for lower electronic states. A charge counts only if it stays at the defect. Its periodic images are removed by this study's own solution of Komsa and Pasquarello's model, with a Gaussian charge and a fitted dipole between layers of calculated permittivity, lined up at the far atoms. As a check, HSE06 relaxed each state again in a cell of twice the area, without that search. A layer's band edges are calculated apart, in the same functional on a k-mesh, and lined up by the potential at its inner atoms. They are the bulk material's, and lack a thin layer's confinement, though a monolayer's are those of the lone sheet. A crystal's have r²SCAN's shift from spin–orbit coupling, which nothing else has, and a glass's lie in the tails of its bands. No energy has vibrations or temperature.", "known_errors": "Against 10 measured levels of dangling bonds at Si and SiC under SiO₂, HSE06 was 0.58 eV off on average (28% of the gap). That failed our check, as it did no better between like cases than predicting no change. On Si its +1/0 levels were on average 0.31 eV too low (28%), and its 0/−1 levels 0.13 eV too high (12%). On SiC those of a C adatom over a second-layer C, which may not be the measured centre, were 2.01 eV too high (62%). Against 46 measured levels of main-group defects in bulk crystals, placed in the middle of such stacks' channels, HSE06 gave a value for 43, and was 0.13 eV off on average (7% of the gap). That missed our marks, but beat predicting no change between like cases. Against 24 measured levels of transition metals placed likewise, HSE06 was 0.18 eV off on average (13% of the gap). That passed our check. Against 9 measured levels in insulators, which are less surely assigned, HSE06 gave a value for 7, and was 0.54 eV off on average (8% of the insulator's calculated gap), mostly too low. That missed our marks, but beat predicting no change between like cases. Against 36 measured valence offsets at insulators, HSE06 was 0.73 eV off on average (36% of their size), mostly too low. That missed our marks, but beat predicting no change between like cases. HSE06's isotropic hyperfine couplings were a median of 22% from 9 measured ones. That missed our marks, but beat predicting no change between like cases. A 4×4 k-mesh moved r²SCAN's formation energies of seven defects by up to 0.03 eV (about 1%) in a stack on Si that is 12 Å wide, and a Si vacancy's by 0.18 eV (about 5%) in one of 11 Å. The search for forms had one round unless the method says two, and it can miss a lower one, above all in a glass. After one round, a harder search put some charge over 0.1 eV lower in r²SCAN in 18 of 70 random defects, by 0.55 eV on average (19% of those formation energies) and up to 1.3. After two, a third round did so in 8 of 50 others, by 0.47 eV on average (23% of those formation energies) and up to 1.0. A state with fewer than two unpaired electrons had our DFT code's light search for lower electronic states, and its standard one lowered none of 180 such states. In 139 defects, VASP's r²SCAN levels on the same structures differed by 0.02 eV on average (0.8% of the first layer's HSE06 gap).", "notes": ["In HSE06 these atoms have left their sites in the clean stack, by up to 2.4 Å: in charge +5, +4 and +3, N261 and Zn42; in charge +2, Zn42; in charge +1, 0 and −1, Zn51. The energies and levels of such a charge include that rearrangement.", "In HSE06's charge +5, +4, +3 and +2 the stack has rebonded well beyond the defect, and an atom over 5 Å away has moved by over 1 Å. Its energy and levels include that rearrangement.", "A cell of twice the area moves HSE06's energy of charge +2 by +0.16 eV, so the values aren't converged to better than that.", "In a cell of twice the area, charge −1 relaxed to other bonds, which is part of its change there.", "In HSE06's charge +5, +4 and +3 the atoms that have moved or rebonded reach nearly or right across the cell, so that form may need its own periodic images. ", "A level within about 1 eV of an edge of amorphous InGa₃Zn₂O₈ may be that of a carrier which the glass traps by itself, beside the defect.", "In charge +5 it lies 1.2 Å into the amorphous InGa₃Zn₂O₈ from interface 1, amorphous InGa₃Zn₂O₈ under amorphous HfO₂.", "In charge +4 it lies 1.2 Å into the amorphous InGa₃Zn₂O₈ from interface 1, amorphous InGa₃Zn₂O₈ under amorphous HfO₂.", "In HSE06 the valence band of amorphous HfO₂ reaches into the gap of amorphous InGa₃Zn₂O₈, to 0.49 eV, so a level or a Fermi level under that lies in that band."], "conventions": "Edges, levels and orbitals count from each functional's own valence edge of amorphous InGa₃Zn₂O₈, where that layer comes nearest to the defect. A formation energy has the Fermi level there, and exchanges atoms with N₂ molecules and O₂ molecules. Atoms keep their numbers in the clean stack. The near atoms' places count from the defect's centre, with z across the layers. Each is at its periodic image nearest that, so a bond may cross the cell's edge. An IAO charge is an atom's charge in our DFT code's intrinsic atomic orbitals. A distortion includes any shift of whole layers against each other, which so small a cell can exaggerate.", "the_site_in_the_clean_stack_in_HSE06": {"atoms": [{"atom": "O227", "bonds_angstrom": ["Ga 1.790", "Ga 2.027", "In 2.080"], "bond_angles_degrees": [97.7, 120.3, 132.6], "iao_charge": -0.8}]}, "band_edges_eV": {"HSE06": {"amorphous InGa₃Zn₂O₈": {"valence": 0.0, "conduction": 2.86}, "amorphous HfO₂": {"valence": 0.49, "conduction": 6.04}}, "HISS": {"amorphous InGa₃Zn₂O₈": {"valence": 0.0, "conduction": 3.81}, "amorphous HfO₂": {"valence": 0.52, "conduction": 6.88}}, "TASK": {"amorphous InGa₃Zn₂O₈": {"valence": 0.0, "conduction": 2.71}, "amorphous HfO₂": {"valence": 0.35, "conduction": 5.67}}, "r²SCAN": {"amorphous InGa₃Zn₂O₈": {"valence": 0.0, "conduction": 1.71}, "amorphous HfO₂": {"valence": 0.38, "conduction": 4.82}}}, "lowest held charges as the Fermi level rises through the gap of amorphous InGa₃Zn₂O₈": {"HSE06": ["+5", "+4", "+1", "0", "−1"], "HISS": ["+5", "+4", "0", "−1"], "TASK": ["+5", "+4", "0", "−1"], "r²SCAN": ["+5", "+4", "0", "−1"]}, "charge_transition_levels": [{"charges": "+5/+4", "eV": {"HSE06": 0.89, "HISS": 1.14, "TASK": 0.36, "r²SCAN": 0.11}, "against amorphous InGa₃Zn₂O₈": {"in the gap": ["HSE06", "HISS", "TASK", "r²SCAN"]}, "in_HSE06": {"both_charges_can_be_the_lowest": true, "mass_weighted_distortion_angstrom_root_u": 26.2, "note": "The two charges differ in their bonds, so the distortion and any relaxation energy include that rebonding, which may have a barrier.", "from the edges of amorphous InGa₃Zn₂O₈, eV": {"over_valence": 0.89, "under_conduction": 1.98}, "from the edges of amorphous HfO₂, eV": {"over_valence": 0.39, "under_conduction": 5.16}, "at the fixed atoms of charge +5": {"vertical_level_eV": 2.58, "relaxation_energy_eV": 1.69}}}, {"charges": "+4/+3", "eV": {"HSE06": 2.26, "HISS": 2.88, "TASK": 1.4, "r²SCAN": 1.32}, "against amorphous InGa₃Zn₂O₈": {"in the gap": ["HSE06", "HISS", "TASK", "r²SCAN"]}, "in_HSE06": {"both_charges_can_be_the_lowest": false, "mass_weighted_distortion_angstrom_root_u": 11.8, "note": "The two charges differ in their bonds, so the distortion and any relaxation energy include that rebonding, which may have a barrier.", "from the edges of amorphous InGa₃Zn₂O₈, eV": {"over_valence": 2.26, "under_conduction": 0.61}, "from the edges of amorphous HfO₂, eV": {"over_valence": 1.76, "under_conduction": 3.79}, "at the fixed atoms of charge +3": {"vertical_level_eV": 0.39, "relaxation_energy_eV": 1.87}}}, {"charges": "+4/+1", "eV": {"HSE06": 2.21, "HISS": 2.8, "TASK": 1.22, "r²SCAN": 1.23}, "against amorphous InGa₃Zn₂O₈": {"in the gap": ["HSE06", "HISS", "TASK", "r²SCAN"]}, "in_HSE06": {"both_charges_can_be_the_lowest": true, "mass_weighted_distortion_angstrom_root_u": 28.1, "note": "The two charges differ in their bonds, so the distortion and any relaxation energy include that rebonding, which may have a barrier.", "from the edges of amorphous InGa₃Zn₂O₈, eV": {"over_valence": 2.21, "under_conduction": 0.65}, "from the edges of amorphous HfO₂, eV": {"over_valence": 1.72, "under_conduction": 3.84}}}, {"charges": "+4/0", "eV": {"HSE06": 2.22, "HISS": 2.76, "TASK": 1.2, "r²SCAN": 1.22}, "against amorphous InGa₃Zn₂O₈": {"in the gap": ["HSE06", "HISS", "TASK", "r²SCAN"]}}, {"charges": "+3/+2", "eV": {"HSE06": 2.41, "HISS": 2.95, "TASK": 1.09, "r²SCAN": 1.33}, "against amorphous InGa₃Zn₂O₈": {"in the gap": ["HSE06", "HISS", "TASK", "r²SCAN"]}, "in_HSE06": {"both_charges_can_be_the_lowest": false, "mass_weighted_distortion_angstrom_root_u": 20.6, "note": "The two charges differ in their bonds, so the distortion and any relaxation energy include that rebonding, which may have a barrier.", "from the edges of amorphous InGa₃Zn₂O₈, eV": {"over_valence": 2.41, "under_conduction": 0.45}, "from the edges of amorphous HfO₂, eV": {"over_valence": 1.92, "under_conduction": 3.64}}}, {"charges": "+2/+1", "eV": {"HSE06": 1.96, "HISS": 2.57, "TASK": 1.16, "r²SCAN": 1.03}, "against amorphous InGa₃Zn₂O₈": {"in the gap": ["HSE06", "HISS", "TASK", "r²SCAN"]}, "in_HSE06": {"both_charges_can_be_the_lowest": false, "mass_weighted_distortion_angstrom_root_u": 25.4, "note": "The two charges differ in their bonds, so the distortion and any relaxation energy include that rebonding, which may have a barrier.", "from the edges of amorphous InGa₃Zn₂O₈, eV": {"over_valence": 1.96, "under_conduction": 0.9}, "from the edges of amorphous HfO₂, eV": {"over_valence": 1.47, "under_conduction": 4.08}, "at the fixed atoms of charge +1": {"vertical_level_eV": 0.07, "relaxation_energy_eV": 1.89}, "eV in a cell of twice the area": 1.95}}, {"charges": "+1/0", "eV": {"HSE06": 2.27, "HISS": 2.63, "TASK": 1.13, "r²SCAN": 1.18}, "against amorphous InGa₃Zn₂O₈": {"in the gap": ["HSE06", "HISS", "TASK", "r²SCAN"]}, "in_HSE06": {"both_charges_can_be_the_lowest": true, "mass_weighted_distortion_angstrom_root_u": 11.2, "note": "The two charges differ in their bonds, so the distortion and any relaxation energy include that rebonding, which may have a barrier.", "from the edges of amorphous InGa₃Zn₂O₈, eV": {"over_valence": 2.27, "under_conduction": 0.59}, "from the edges of amorphous HfO₂, eV": {"over_valence": 1.78, "under_conduction": 3.78}, "eV in a cell of twice the area": 2.22}}, {"charges": "0/−1", "eV": {"HSE06": 2.53, "HISS": 3.49, "TASK": 1.33, "r²SCAN": 1.56}, "against amorphous InGa₃Zn₂O₈": {"in the gap": ["HSE06", "HISS", "TASK", "r²SCAN"]}, "in_HSE06": {"both_charges_can_be_the_lowest": true, "mass_weighted_distortion_angstrom_root_u": 18.4, "note": "The two charges differ in their bonds, so the distortion and any relaxation energy include that rebonding, which may have a barrier.", "from the edges of amorphous InGa₃Zn₂O₈, eV": {"over_valence": 2.53, "under_conduction": 0.33}, "from the edges of amorphous HfO₂, eV": {"over_valence": 2.04, "under_conduction": 3.52}, "at the fixed atoms of charge 0": {"vertical_level_eV": 3.88, "relaxation_energy_eV": 1.36}, "at the fixed atoms of charge −1": {"vertical_level_eV": 0.69, "relaxation_energy_eV": 1.84}, "eV in a cell of twice the area": 2.41}}], "U = E(q+1) + E(q−1) − 2E(q), in eV, by q": {"+4": {"HSE06": 1.37, "HISS": 1.74, "TASK": 1.04, "r²SCAN": 1.21}, "+3": {"HSE06": 0.15, "HISS": 0.07, "TASK": -0.31, "r²SCAN": 0.01}, "+2": {"HSE06": -0.45, "HISS": -0.38, "TASK": 0.07, "r²SCAN": -0.3}, "+1": {"HSE06": 0.31, "HISS": 0.06, "TASK": -0.03, "r²SCAN": 0.14}, "0": {"HSE06": 0.26, "HISS": 0.86, "TASK": 0.2, "r²SCAN": 0.38}}, "charge_states": [{"charge": "+5", "formation_energy_eV": {"HSE06": -5.49, "HISS": -8.06, "r²SCAN": -0.68}, "in_HSE06": {"net_spin_moment_mu_B": 0, "atoms": [{"atom": "N261", "bonds_angstrom": {"O237": 1.213, "O85": 1.258, "Ga12": 2.335}, "bond_angles_degrees": [112.0, 113.1, 130.7], "iao_charge": 0.38}, {"atom": "Ga2", "bonds_angstrom": {"O249": 1.845, "O90": 1.854, "O78": 1.855, "O212": 1.888}, "bond_angles_degrees": [89.7, 95.7, 103.5, 109.4, 119.1, 132.3], "iao_charge": 1.1, "iao_charge_in_the_clean_stack": 1.06}, {"atom": "O91", "bonds_angstrom": {"Hf144": 1.968, "In23": 2.142, "Hf147": 2.169}, "bond_angles_degrees": [93.1, 96.1, 141.9], "iao_charge": -0.74, "iao_charge_in_the_clean_stack": -0.76}, {"atom": "O195", "bonds_angstrom": {"Ga15": 1.912, "Hf143": 2.167, "Hf144": 2.168}, "bond_angles_degrees": [96.8, 104.0, 123.2], "iao_charge": -0.79, "iao_charge_in_the_clean_stack": -0.8}, {"atom": "Ga8", "bonds_angstrom": {"O253": 1.81, "O235": 1.846, "O119": 1.874, "O112": 1.917}, "bond_angles_degrees": [89.3, 98.2, 105.5, 119.0, 120.1, 123.5], "iao_charge": 1.15, "iao_charge_in_the_clean_stack": 1.08}, {"atom": "O211", "bonds_angstrom": {"Ga29": 1.811, "Zn47": 1.981, "In26": 2.111}, "bond_angles_degrees": [88.8, 113.9, 123.5], "iao_charge": -0.91, "iao_charge_in_the_clean_stack": -0.91}, {"atom": "Ga15", "bonds_angstrom": {"O195": 1.912, "O218": 1.918, "O76": 1.932, "O82": 2.039, "O182": 2.1}, "iao_charge": 1.02, "iao_charge_in_the_clean_stack": 1.03}, {"atom": "O237", "bonds_angstrom": {"N261": 1.213, "Zn57": 2.246, "Hf144": 2.454}, "bond_angles_degrees": [94.4, 111.2, 131.5], "iao_charge": -0.32, "iao_charge_in_the_clean_stack": -0.95}], "new_bonds_angstrom": {"Ga12–N261": 2.33, "Ga15–O76": 1.93, "In26–O196": 2.43, "Zn41–O251": 2.01, "Zn42–O69": 2.0, "Zn56–O93": 2.25, "Zn57–O117": 1.94, "O64–Hf173": 2.16, "O85–N261": 1.26, "O136–Hf147": 2.33, "Hf178–O242": 2.11, "O237–N261": 1.21}, "broken_bonds_angstrom": {"Ga2–O91": 2.91, "Ga2–O195": 2.84, "Ga8–O211": 2.92, "Ga15–O237": 3.29, "In23–O196": 3.72, "Ga29–O251": 2.97, "In39–O181": 2.68, "Zn41–O85": 3.16, "Zn42–O112": 3.93, "Zn43–O69": 3.13, "Zn56–O83": 2.38, "Zn57–O85": 2.88, "Zn59–O121": 2.58, "O64–Hf180": 3.1, "O89–Hf173": 2.87, "Hf154–O217": 2.88, "Hf172–O242": 3.31}, "largest_move_of_a_host_atom_angstrom": {"within 5 Å": 1.18, "beyond": 1.58}, "localised_orbitals": [{"eV": 1.94, "spin": "both", "filling": 0.0, "share_on_the_near_atoms": 0.96, "largest_shares": {"N261": 0.45, "O237": 0.24, "O85": 0.17}}], "included_correction_for_periodic_images_eV": 1.5, "near_atoms_angstrom": {"O196": [0.13, -0.76, -0.77], "Ga12": [1.73, 0.02, -0.64], "N261": [1.26, 1.48, 1.12], "Zn51": [-0.66, -2.12, 0.42], "In26": [-1.8, 0.63, -1.25], "O85": [0.22, 2.15, 1.37], "O191": [-2.61, 0.44, 0.62], "O112": [1.93, 1.17, -2.0], "O237": [1.92, 1.24, 2.1], "O212": [3.11, -0.58, 0.33], "O95": [-2.2, -1.26, -2.01], "O113": [1.69, -1.49, 2.45], "O257": [-2.0, -2.18, 1.72], "O211": [-0.99, 1.75, -2.85], "In34": [-0.48, -2.16, -2.74], "O251": [-2.08, 2.84, -0.26], "Ga21": [-0.45, 3.5, 0.14], "Ga11": [-3.39, -1.03, 1.32], "Zn57": [0.62, 0.75, 3.86], "In23": [2.5, -2.92, 1.1], "O119": [0.08, -0.62, -4.05], "Ga8": [1.52, 0.55, -3.77], "Hf144": [3.55, -0.54, 2.56], "Ga29": [-0.59, 3.51, -2.74], "O82": [3.06, 3.48, 0.54], "O235": [2.67, -0.89, -3.81], "O218": [4.33, 1.85, -0.91], "Zn47": [-2.62, 1.35, -3.9], "Ga2": [4.73, -1.22, -0.41], "O90": [3.97, -2.91, -0.58], "O78": [-4.69, -1.8, 0.36], "O91": [4.24, -2.35, 2.22], "Ga15": [4.75, 2.39, 0.88], "O195": [5.09, 0.68, 1.66], "O253": [1.69, 2.0, -4.84], "O76": [-4.53, 3.26, 0.7], "O249": [5.25, -0.62, -2.08], "Hf143": [-4.84, 1.14, 3.49], "O182": [4.97, 2.84, 2.92], "Hf147": [4.54, -4.27, 3.18]}}}, {"charge": "+4", "formation_energy_eV": {"HSE06": -4.61, "HISS": -6.91, "r²SCAN": -0.57}, "in_HSE06": {"net_spin_moment_mu_B": 1, "atoms": [{"atom": "N261", "bonds_angstrom": {"O237": 1.309, "O85": 1.32, "Ga12": 2.049}, "bond_angles_degrees": [111.0, 119.0, 129.2], "iao_charge": 0.16}, {"atom": "Ga2", "bonds_angstrom": {"O78": 1.861, "O249": 1.862, "O90": 1.866, "O212": 1.877}, "bond_angles_degrees": [88.7, 94.4, 100.3, 108.1, 122.9, 133.3], "iao_charge": 1.11, "iao_charge_in_the_clean_stack": 1.06}, {"atom": "O91", "bonds_angstrom": {"Hf147": 2.035, "Hf144": 2.037, "In23": 2.151}, "bond_angles_degrees": [92.7, 102.8, 149.5], "iao_charge": -0.77, "iao_charge_in_the_clean_stack": -0.76}, {"atom": "O195", "bonds_angstrom": {"Ga15": 1.895, "Hf143": 2.154, "Hf144": 2.187}, "bond_angles_degrees": [96.8, 104.5, 122.9], "iao_charge": -0.79, "iao_charge_in_the_clean_stack": -0.8}, {"atom": "Ga8", "bonds_angstrom": {"O253": 1.828, "O235": 1.854, "O119": 1.883, "O112": 1.909}, "bond_angles_degrees": [87.6, 100.6, 107.2, 118.0, 119.0, 122.3], "iao_charge": 1.15, "iao_charge_in_the_clean_stack": 1.08}, {"atom": "O211", "bonds_angstrom": {"Ga29": 1.817, "Zn47": 1.991, "In26": 2.116}, "bond_angles_degrees": [88.2, 112.0, 121.1], "iao_charge": -0.9, "iao_charge_in_the_clean_stack": -0.91}, {"atom": "Ga15", "bonds_angstrom": {"O195": 1.895, "O218": 1.91, "O76": 1.943, "O82": 2.03, "O182": 2.102}, "iao_charge": 1.03, "iao_charge_in_the_clean_stack": 1.03}, {"atom": "O237", "bonds_angstrom": {"N261": 1.309, "Zn57": 2.116, "Hf144": 2.287}, "bond_angles_degrees": [98.1, 117.3, 120.4], "iao_charge": -0.53, "iao_charge_in_the_clean_stack": -0.95}], "new_bonds_angstrom": {"Ga12–N261": 2.05, "Ga15–O76": 1.94, "In26–O196": 2.35, "Zn41–O251": 2.01, "Zn42–O69": 2.0, "Zn57–O190": 1.95, "O64–Hf173": 2.08, "O85–N261": 1.32, "O87–Hf168": 2.53, "O89–Hf174": 2.33, "O136–Hf147": 2.26, "O237–N261": 1.31}, "broken_bonds_angstrom": {"Ga2–O91": 2.89, "Ga2–O195": 2.8, "Ga8–O211": 2.76, "Ga15–O237": 3.04, "In23–O196": 3.71, "Ga29–O251": 2.86, "In39–O181": 2.74, "Zn41–O85": 3.11, "Zn42–O112": 3.98, "Zn43–O69": 3.15, "Zn57–O85": 2.97, "Zn59–O121": 2.69, "O64–Hf180": 3.48, "O89–Hf173": 2.86, "O109–Hf147": 3.19, "Hf154–O217": 3.1, "Hf168–O190": 3.16}, "largest_move_of_a_host_atom_angstrom": {"within 5 Å": 1.21, "beyond": 1.56}, "hirshfeld_spins": {"N261": 0.53, "O237": 0.21, "O85": 0.16}, "hyperfine_couplings_MHz": [{"atom": "Ga21", "isotope": "Ga-69", "isotropic": 120.1, "principal_values": [112.4, 113.0, 134.9]}, {"atom": "N261", "isotope": "N-14", "isotropic": 43.2, "principal_values": [5.4, 6.1, 118.1]}, {"atom": "O237", "isotope": "O-17", "isotropic": -24.8, "principal_values": [-101.3, 11.8, 15.0]}, {"atom": "O85", "isotope": "O-17", "isotropic": -22.4, "principal_values": [-76.1, 3.4, 5.5]}], "localised_orbitals": [{"eV": 0.19, "spin": "up", "filling": 1.0, "share_on_the_near_atoms": 0.94, "largest_shares": {"N261": 0.41, "O237": 0.24, "O85": 0.18}}, {"eV": 3.54, "spin": "down", "filling": 0.0, "share_on_the_near_atoms": 0.89, "largest_shares": {"N261": 0.45, "O237": 0.17, "O85": 0.12}}], "included_correction_for_periodic_images_eV": 0.86, "near_atoms_angstrom": {"O196": [0.09, -0.75, -0.71], "Ga12": [1.61, 0.18, -0.41], "In26": [-1.73, 0.63, -1.28], "Zn51": [-0.68, -2.12, 0.52], "N261": [1.33, 1.49, 1.15], "O85": [0.25, 2.17, 1.48], "O191": [-2.66, 0.45, 0.52], "O112": [1.91, 1.19, -1.91], "O212": [3.08, -0.56, 0.35], "O95": [-2.19, -1.26, -2.04], "O113": [1.67, -1.47, 2.43], "O237": [2.23, 1.55, 2.09], "In34": [-0.42, -2.13, -2.68], "O211": [-0.88, 1.73, -2.86], "O251": [-1.95, 2.85, -0.3], "Ga21": [-0.33, 3.47, 0.26], "O257": [-2.09, -2.19, 1.76], "Ga11": [-3.39, -1.01, 1.24], "In23": [2.54, -2.87, 1.1], "Ga8": [1.5, 0.59, -3.67], "O119": [0.1, -0.62, -4.03], "Hf144": [3.4, -0.36, 2.56], "Ga29": [-0.51, 3.5, -2.68], "O235": [2.67, -0.84, -3.83], "Ga2": [4.69, -1.15, -0.42], "O218": [4.37, 1.87, -0.95], "Zn57": [1.67, 2.04, 4.08], "Zn47": [-2.55, 1.42, -3.9], "O82": [3.23, 3.62, 0.47], "O90": [3.93, -2.85, -0.6], "O78": [-4.71, -1.78, 0.29], "O91": [4.23, -2.19, 2.24], "O195": [5.05, 0.73, 1.62], "O253": [1.7, 2.02, -4.79], "Ga15": [4.84, 2.43, 0.82], "O76": [-4.43, 3.28, 0.6], "O249": [5.27, -0.6, -2.1], "Hf143": [-4.84, 1.12, 3.43], "O182": [5.22, 2.91, 2.83], "Hf147": [4.99, -3.92, 2.99]}}, "higher_forms_without_the_electronic_search": {"HSE06": [{"eV_higher": 0.05, "net_spin_moment_mu_B": 1, "new_bonds_angstrom": {"Ga12–N261": 2.02, "Ga15–O76": 1.94, "In26–O196": 2.44, "Zn41–O251": 2.0, "Zn42–O69": 2.01, "Zn57–O117": 2.0, "O64–Hf173": 2.16, "O85–N261": 1.34, "O136–Hf147": 2.41, "Hf178–O242": 2.11, "O237–N261": 1.29}, "broken_bonds_angstrom": {"Ga2–O91": 2.91, "Ga2–O195": 2.88, "Ga8–O211": 2.92, "Ga15–O237": 3.22, "In23–O196": 3.67, "Ga29–O251": 2.89, "In39–O181": 2.66, "Zn41–O85": 3.03, "Zn42–O112": 3.94, "Zn43–O69": 3.13, "Zn57–O85": 2.65, "O64–Hf180": 3.06, "O89–Hf173": 2.92, "Hf154–O217": 2.89, "Hf172–O242": 3.3}}], "r²SCAN": [{"eV_higher": 0.23, "net_spin_moment_mu_B": 1, "new_bonds_angstrom": {"Ga12–O237": 1.92, "Ga15–O76": 1.92, "Ga21–N261": 1.98, "In26–O196": 2.39, "Zn41–O251": 2.0, "Zn42–O69": 2.0, "Zn57–O190": 1.91, "Zn60–O85": 2.06, "O64–Hf171": 2.55, "O64–Hf173": 2.12, "O85–N261": 1.3, "O87–Hf168": 2.35, "O89–Hf174": 2.26, "O136–Hf147": 2.18, "Hf166–O221": 2.46, "Hf180–O217": 2.27, "O237–N261": 1.34}, "broken_bonds_angstrom": {"Ga2–O91": 2.92, "Ga2–O195": 3.05, "Ga8–O211": 2.75, "Ga15–O182": 2.37, "Ga15–O237": 3.4, "Ga21–O85": 2.68, "In23–O196": 3.66, "Ga29–O251": 2.88, "In39–O181": 2.79, "Zn41–O85": 4.38, "Zn42–O112": 3.97, "Zn43–O69": 3.17, "Zn57–O237": 3.4, "Zn59–O121": 2.61, "O64–Hf180": 3.46, "O89–Hf173": 2.98, "O109–Hf147": 3.15, "Hf154–O217": 3.74, "Hf159–O214": 3.08, "Hf160–O217": 3.39, "Hf168–O190": 3.28, "Hf177–O232": 2.97}}, {"eV_higher": 0.68, "net_spin_moment_mu_B": 1, "new_bonds_angstrom": {"Ga12–N261": 2.18, "Ga15–O76": 1.93, "Ga19–O121": 1.99, "Ga21–O237": 1.83, "In26–O196": 2.45, "In28–O257": 2.29, "Zn41–O251": 2.0, "Zn42–O69": 1.98, "Zn55–O229": 2.15, "Zn57–O190": 2.17, "Zn60–O237": 1.93, "O64–Hf173": 2.2, "O85–N261": 1.16, "O89–Hf174": 2.37, "O136–Hf147": 2.15, "Hf166–O184": 2.7}, "broken_bonds_angstrom": {"Ga2–O91": 3.38, "Ga2–O195": 3.13, "Ga8–O211": 2.57, "Ga15–O237": 4.09, "Ga21–O85": 3.06, "In23–O196": 3.49, "In23–O212": 2.9, "In28–O90": 3.69, "In28–O132": 2.51, "Ga29–O251": 2.86, "In39–O181": 2.75, "Zn41–O85": 2.82, "Zn42–O112": 3.78, "Zn43–O69": 3.2, "Zn57–O85": 3.12, "Zn59–O121": 2.76, "Zn60–O72": 2.8, "O64–Hf180": 3.14, "O117–Hf164": 3.25, "Hf144–O237": 4.22, "Hf154–O217": 2.88}}]}}, {"charge": "+3", "formation_energy_eV": {"HSE06": -2.35, "HISS": -4.03, "r²SCAN": 0.75}, "in_HSE06": {"net_spin_moment_mu_B": 0, "atoms": [{"atom": "N261", "bonds_angstrom": {"O237": 1.409, "O85": 1.409, "Ga12": 1.937}, "bond_angles_degrees": [103.7, 115.7, 119.1], "iao_charge": -0.1}, {"atom": "Ga2", "bonds_angstrom": {"O249": 1.853, "O212": 1.855, "O78": 1.855, "O90": 1.864}, "bond_angles_degrees": [88.7, 93.6, 101.2, 109.5, 122.2, 132.9], "iao_charge": 1.1, "iao_charge_in_the_clean_stack": 1.06}, {"atom": "O91", "bonds_angstrom": {"Hf147": 2.02, "Hf144": 2.042, "In23": 2.18}, "bond_angles_degrees": [91.2, 102.9, 150.7], "iao_charge": -0.77, "iao_charge_in_the_clean_stack": -0.76}, {"atom": "O195", "bonds_angstrom": {"Ga15": 1.906, "Hf143": 2.13, "Hf144": 2.199}, "bond_angles_degrees": [97.3, 103.9, 116.3], "iao_charge": -0.8, "iao_charge_in_the_clean_stack": -0.8}, {"atom": "Ga8", "bonds_angstrom": {"O253": 1.835, "O235": 1.858, "O112": 1.868, "O119": 1.884}, "bond_angles_degrees": [87.9, 102.3, 108.3, 117.2, 117.8, 121.3], "iao_charge": 1.14, "iao_charge_in_the_clean_stack": 1.08}, {"atom": "O211", "bonds_angstrom": {"Ga29": 1.817, "Zn47": 1.983, "In26": 2.104}, "bond_angles_degrees": [88.8, 113.8, 121.3], "iao_charge": -0.91, "iao_charge_in_the_clean_stack": -0.91}, {"atom": "Ga15", "bonds_angstrom": {"O195": 1.906, "O218": 1.912, "O76": 1.961, "O82": 2.005, "O182": 2.098}, "iao_charge": 1.03, "iao_charge_in_the_clean_stack": 1.03}, {"atom": "O237", "bonds_angstrom": {"N261": 1.409, "Zn57": 2.016, "Hf144": 2.224}, "bond_angles_degrees": [96.0, 111.5, 122.0], "iao_charge": -0.62, "iao_charge_in_the_clean_stack": -0.95}], "new_bonds_angstrom": {"Ga12–N261": 1.94, "Ga15–O76": 1.96, "In26–O196": 2.39, "Zn41–O251": 2.0, "Zn42–O69": 2.01, "Zn57–O190": 2.26, "O64–Hf173": 2.1, "O85–N261": 1.41, "O89–Hf174": 2.34, "O136–Hf147": 2.35, "O237–N261": 1.41}, "broken_bonds_angstrom": {"Ga2–O91": 2.91, "Ga2–O195": 2.87, "Ga8–O211": 2.84, "Ga15–O237": 2.66, "In23–O196": 3.64, "Ga29–O251": 2.84, "In39–O181": 2.7, "Zn41–O85": 3.27, "Zn42–O112": 3.95, "Zn43–O69": 3.15, "Zn57–O85": 2.54, "Zn59–O121": 2.59, "O64–Hf180": 3.21, "O109–Hf147": 3.1, "Hf154–O217": 2.94}, "largest_move_of_a_host_atom_angstrom": {"within 5 Å": 1.14, "beyond": 1.55}, "localised_orbitals": [{"eV": 0.91, "spin": "both", "filling": 1.0, "share_on_the_near_atoms": 0.94, "largest_shares": {"N261": 0.42, "O85": 0.17, "O237": 0.16}}], "included_correction_for_periodic_images_eV": 0.49, "near_atoms_angstrom": {"O196": [0.09, -0.83, -0.74], "Ga12": [1.6, 0.13, -0.4], "In26": [-1.74, 0.62, -1.25], "Zn51": [-0.7, -2.15, 0.51], "N261": [1.62, 1.67, 0.79], "O85": [0.4, 2.11, 1.36], "O191": [-2.61, 0.46, 0.57], "O112": [1.87, 1.14, -1.93], "O212": [3.1, -0.68, 0.3], "O95": [-2.19, -1.26, -2.03], "O113": [1.67, -1.44, 2.38], "In34": [-0.42, -2.15, -2.66], "O211": [-0.93, 1.75, -2.83], "Ga21": [-0.32, 3.44, 0.33], "O251": [-1.97, 2.87, -0.25], "O237": [2.49, 1.58, 1.89], "O257": [-2.12, -2.19, 1.76], "Ga11": [-3.41, -0.98, 1.26], "In23": [2.53, -2.85, 1.08], "Ga8": [1.5, 0.56, -3.66], "O119": [0.09, -0.63, -4.01], "Hf144": [3.43, -0.34, 2.49], "Zn57": [1.52, 1.89, 3.63], "Ga29": [-0.57, 3.52, -2.63], "O235": [2.66, -0.88, -3.85], "O218": [4.32, 1.83, -0.87], "Zn47": [-2.58, 1.39, -3.87], "Ga2": [4.71, -1.21, -0.46], "O78": [-4.68, -1.78, 0.27], "O90": [4.03, -2.94, -0.59], "O82": [3.33, 3.76, 0.5], "O91": [4.25, -2.2, 2.24], "O195": [5.15, 0.72, 1.62], "Ga15": [4.79, 2.44, 0.88], "O253": [1.71, 1.98, -4.81], "O76": [-4.45, 3.28, 0.68], "O249": [5.25, -0.63, -2.13], "Hf143": [-4.84, 1.15, 3.44], "O182": [5.12, 2.89, 2.9], "Hf147": [4.96, -3.93, 3.01]}}, "higher_forms_without_the_electronic_search": {"HSE06": [{"eV_higher": 0.13, "net_spin_moment_mu_B": 0, "new_bonds_angstrom": {"Ga12–N261": 1.92, "Ga15–O76": 1.95, "In26–O196": 2.46, "Zn41–O251": 2.0, "Zn42–O69": 2.01, "Zn57–O117": 2.14, "O64–Hf173": 2.19, "O85–N261": 1.43, "O136–Hf147": 2.61, "Hf178–O242": 2.11, "O237–N261": 1.39}, "broken_bonds_angstrom": {"Ga2–O91": 2.89, "Ga2–O195": 2.92, "Ga8–O211": 2.94, "Ga15–O237": 2.96, "In23–O196": 3.58, "Ga29–O251": 2.83, "In39–O181": 2.65, "Zn41–O85": 3.11, "Zn42–O112": 3.93, "Zn43–O69": 3.13, "Zn57–O85": 2.39, "O64–Hf180": 2.97, "O89–Hf173": 2.94, "Hf154–O217": 2.87, "Hf172–O242": 3.3}}], "r²SCAN": [{"eV_higher": 0.09, "net_spin_moment_mu_B": 0, "new_bonds_angstrom": {"Ga12–N261": 1.92, "Ga15–O76": 1.96, "In26–O196": 2.48, "Zn41–O251": 2.01, "Zn42–O69": 2.02, "Zn57–O117": 2.12, "O64–Hf173": 2.23, "O85–N261": 1.46, "O136–Hf147": 2.73, "Hf178–O242": 2.11, "O237–N261": 1.4}, "broken_bonds_angstrom": {"Ga2–O91": 2.88, "Ga2–O195": 2.89, "Ga8–O211": 2.92, "Ga15–O237": 2.91, "In23–O196": 3.51, "Ga29–O251": 2.84, "Zn41–O85": 3.09, "Zn42–O112": 3.98, "Zn43–O69": 3.12, "Zn57–O85": 2.35, "O64–Hf180": 2.87, "O89–Hf173": 2.86, "Hf172–O242": 3.31}}, {"eV_higher": 0.62, "net_spin_moment_mu_B": 0, "new_bonds_angstrom": {"Ga12–N261": 2.12, "Ga21–N261": 2.03, "In26–O196": 2.4, "Zn41–O251": 2.1, "Zn42–O101": 1.99, "Zn51–O113": 2.04, "Zn57–O190": 2.02, "O64–Hf173": 2.07, "O85–N261": 1.22, "O89–Hf174": 2.3, "O136–Hf147": 2.42}, "broken_bonds_angstrom": {"Ga2–O91": 2.76, "Ga8–O211": 2.61, "Ga21–O85": 2.77, "In23–O196": 3.6, "Ga29–O251": 2.82, "Zn41–O85": 2.83, "Zn42–O112": 3.69, "Zn45–O101": 2.84, "Zn51–O209": 3.16, "Zn57–O85": 3.06, "Zn59–O121": 2.78, "O64–Hf180": 3.26, "O89–Hf173": 2.94, "O109–Hf147": 3.35, "Hf154–O217": 2.89}}, {"eV_higher": 0.68, "net_spin_moment_mu_B": 2, "new_bonds_angstrom": {"Ga12–N261": 2.09, "Zn41–O251": 2.09, "Zn42–O69": 2.01, "Zn57–O190": 2.07, "O64–Hf173": 2.07, "O85–N261": 1.26, "O89–Hf174": 2.31, "O136–Hf147": 2.41}, "broken_bonds_angstrom": {"Ga2–O91": 2.6, "Ga8–O211": 2.63, "In23–O196": 3.54, "Ga29–O251": 2.83, "In39–O181": 2.67, "Zn41–O85": 3.15, "Zn42–O112": 4.07, "Zn42–O249": 2.61, "Zn43–O69": 3.1, "Zn57–O85": 2.8, "Zn59–O121": 2.75, "O64–Hf180": 3.24, "O89–Hf173": 2.9, "O109–Hf147": 3.36, "Hf154–O217": 2.89}}, {"eV_higher": 0.74, "net_spin_moment_mu_B": 0, "new_bonds_angstrom": {"Ga12–N261": 2.1, "Ga21–N261": 2.02, "In26–O196": 2.39, "Zn41–O251": 2.11, "Zn42–O101": 1.99, "Zn57–O190": 2.03, "O64–Hf173": 2.07, "O85–N261": 1.21, "O89–Hf174": 2.3, "O136–Hf147": 2.45}, "broken_bonds_angstrom": {"Ga2–O91": 2.63, "Ga8–O211": 2.63, "Ga21–O85": 2.78, "In23–O196": 3.65, "Ga29–O251": 2.79, "Zn41–O85": 2.85, "Zn42–O112": 3.69, "Zn45–O101": 2.88, "Zn57–O85": 3.03, "Zn59–O121": 2.8, "O64–Hf180": 3.24, "O89–Hf173": 2.92, "O109–Hf147": 3.34, "Hf154–O217": 2.88}}, {"eV_higher": 0.82, "net_spin_moment_mu_B": 2, "new_bonds_angstrom": {"Ga12–N261": 2.17, "Ga21–N261": 2.01, "In26–O196": 2.47, "Zn41–O251": 2.11, "Zn42–O101": 2.11, "Zn57–O190": 2.06, "O64–Hf173": 2.07, "O85–N261": 1.23, "O89–Hf174": 2.3, "O136–Hf147": 2.44}, "broken_bonds_angstrom": {"Ga2–O91": 2.6, "Ga8–O211": 2.74, "Ga21–O85": 2.8, "In23–O196": 3.61, "Ga29–O251": 2.87, "Zn41–O85": 3.13, "Zn42–O112": 3.92, "Zn57–O85": 2.73, "Zn59–O121": 2.64, "O64–Hf180": 3.25, "O89–Hf173": 2.91, "O109–Hf147": 3.31, "Hf154–O217": 2.89}}, {"eV_higher": 0.88, "net_spin_moment_mu_B": 2, "new_bonds_angstrom": {"Ga12–N261": 2.07, "Ga15–O76": 2.19, "Ga33–O197": 1.97, "Zn41–O251": 2.04, "Zn42–O66": 2.21, "Zn42–O101": 2.19, "Zn57–O190": 2.08, "O64–Hf173": 2.07, "O85–N261": 1.25, "O89–Hf174": 2.32, "O136–Hf147": 2.45}, "broken_bonds_angstrom": {"Ga2–O91": 2.57, "Ga8–O211": 2.84, "Ga20–O197": 3.16, "In23–O196": 3.54, "Ga29–O251": 2.98, "Zn41–O85": 3.32, "Zn42–O112": 4.09, "Zn57–O85": 2.93, "O64–Hf180": 3.26, "O89–Hf173": 3.0, "O109–Hf147": 3.39, "Hf154–O217": 2.9}}, {"eV_higher": 0.97, "net_spin_moment_mu_B": 0, "new_bonds_angstrom": {"Ga12–O235": 1.9, "Ga21–N261": 2.04, "In26–N261": 2.39, "Zn42–O69": 1.97, "Zn57–O190": 2.22, "O85–N261": 1.17}, "broken_bonds_angstrom": {"Ga8–O235": 2.93, "Ga21–O85": 2.97, "In39–O181": 2.74, "Zn41–O85": 3.6, "Zn42–O112": 3.8, "Zn42–O249": 2.61, "Zn43–O69": 3.34, "Zn57–O85": 2.95}}, {"eV_higher": 2.8, "net_spin_moment_mu_B": 0, "new_bonds_angstrom": {"Ga12–N261": 1.94, "Ga19–O121": 1.94, "Ga21–O82": 1.92, "In26–N261": 2.22, "Zn42–O101": 1.97, "O251–N261": 1.24}, "broken_bonds_angstrom": {"Ga8–O211": 3.07, "Ga19–O251": 4.21, "Ga20–O82": 2.57, "Ga29–O251": 3.2, "Zn42–O112": 3.39, "Zn45–O101": 2.9, "Zn59–O121": 2.99}}]}}, {"charge": "+2", "formation_energy_eV": {"HSE06": 0.05, "HISS": -1.08, "r²SCAN": 2.08}, "in_HSE06": {"net_spin_moment_mu_B": 1, "atoms": [{"atom": "N261", "bonds_angstrom": {"O85": 1.326, "Ga12": 1.923, "In26": 2.249}, "bond_angles_degrees": [111.7, 120.2, 127.1], "iao_charge": -0.27}, {"atom": "O85", "bonds_angstrom": {"N261": 1.326, "Ga21": 1.862}, "bond_angles_degrees": [107.9], "iao_charge": -0.4, "iao_charge_in_the_clean_stack": -1.11}, {"atom": "Ga8", "bonds_angstrom": {"O253": 1.817, "O235": 1.855, "O119": 1.877, "O112": 1.905}, "bond_angles_degrees": [90.9, 105.4, 109.5, 114.1, 117.0, 118.0], "iao_charge": 1.15, "iao_charge_in_the_clean_stack": 1.08}, {"atom": "O211", "bonds_angstrom": {"Ga29": 1.81, "Zn47": 1.938, "In26": 2.184}, "bond_angles_degrees": [88.6, 113.0, 122.0], "iao_charge": -0.94, "iao_charge_in_the_clean_stack": -0.91}, {"atom": "Ga20", "bonds_angstrom": {"O218": 1.845, "O83": 1.849, "O112": 1.88, "O82": 1.916}, "bond_angles_degrees": [87.1, 98.5, 109.6, 110.4, 112.9, 133.3], "iao_charge": 1.12, "iao_charge_in_the_clean_stack": 1.07}, {"atom": "O197", "bonds_angstrom": {"Ga21": 1.841, "Ga29": 1.869, "Ga33": 1.937}, "bond_angles_degrees": [95.8, 112.0, 120.1], "iao_charge": -0.79, "iao_charge_in_the_clean_stack": -0.77}, {"atom": "In23", "bonds_angstrom": {"O114": 2.11, "O113": 2.167, "O259": 2.18, "O90": 2.2, "O91": 2.213, "O212": 2.427}, "iao_charge": 1.17, "iao_charge_in_the_clean_stack": 1.18}, {"atom": "O196", "bonds_angstrom": {"Ga12": 1.825, "Zn51": 2.007, "In34": 2.142}, "bond_angles_degrees": [95.0, 123.9, 131.2], "iao_charge": -0.93, "iao_charge_in_the_clean_stack": -0.9}], "new_bonds_angstrom": {"Ga12–N261": 1.92, "Ga15–O76": 2.15, "In26–N261": 2.25, "Ga33–O197": 1.94, "Zn41–O251": 2.05, "Zn42–O66": 2.29, "Zn42–O101": 2.17, "Zn57–O190": 2.14, "O64–Hf173": 2.09, "O85–N261": 1.33, "O89–Hf174": 2.37, "O136–Hf147": 2.57}, "broken_bonds_angstrom": {"Ga8–O211": 3.01, "Ga20–O197": 3.23, "In23–O196": 2.85, "Ga29–O251": 3.01, "Zn41–O85": 3.28, "Zn42–O112": 3.97, "Zn57–O85": 3.06, "O64–Hf180": 3.21, "O89–Hf173": 2.98, "O109–Hf147": 3.28, "Hf154–O217": 2.93}, "largest_move_of_a_host_atom_angstrom": {"within 5 Å": 1.15, "beyond": 1.4}, "hirshfeld_spins": {"N261": 0.64, "O85": 0.26}, "hyperfine_couplings_MHz": [{"atom": "In26", "isotope": "In-115", "isotropic": -169.9, "principal_values": [-179.5, -167.1, -163.2]}, {"atom": "O85", "isotope": "O-17", "isotropic": -35.3, "principal_values": [-127.1, 8.7, 12.4]}, {"atom": "N261", "isotope": "N-14", "isotropic": 40.4, "principal_values": [1.4, 4.9, 114.9]}, {"atom": "Ga12", "isotope": "Ga-69", "isotropic": -82.9, "principal_values": [-89.9, -84.4, -74.3]}], "localised_orbitals": [{"eV": 0.01, "spin": "up", "filling": 1.0, "share_on_the_near_atoms": 0.71, "largest_shares": {"N261": 0.33, "O85": 0.19}}, {"eV": 0.21, "spin": "up", "filling": 1.0, "share_on_the_near_atoms": 0.95, "largest_shares": {"N261": 0.43, "O85": 0.32}}, {"eV": 0.37, "spin": "down", "filling": 1.0, "share_on_the_near_atoms": 0.92, "largest_shares": {"N261": 0.36, "O85": 0.25, "Ga12": 0.06}}, {"eV": 3.97, "spin": "down", "filling": 0.0, "share_on_the_near_atoms": 0.91, "largest_shares": {"N261": 0.54, "O85": 0.21}}], "included_correction_for_periodic_images_eV": 0.25, "near_atoms_angstrom": {"N261": [0.09, 1.16, 0.16], "Ga12": [1.56, 0.08, -0.43], "O196": [0.68, -1.47, -0.8], "In26": [-1.72, 0.91, -1.15], "O85": [0.11, 2.13, 1.07], "Zn51": [-0.56, -2.39, 0.49], "O191": [-2.78, 0.54, 0.58], "O95": [-2.02, -1.07, -1.85], "O112": [1.9, 1.25, -1.9], "O212": [3.07, -0.56, 0.36], "O113": [1.62, -1.58, 2.4], "In34": [-0.36, -2.12, -2.55], "O257": [-1.86, -2.18, 1.85], "Ga11": [-3.17, -1.02, 1.31], "O211": [-0.95, 2.1, -2.81], "Ga21": [-0.76, 3.61, 0.37], "O251": [-2.31, 2.94, -0.3], "In23": [2.51, -2.86, 0.9], "O119": [0.14, -0.52, -3.95], "Ga8": [1.56, 0.69, -3.69], "O114": [0.67, -3.88, 1.07], "Ga20": [2.95, 2.7, -1.33], "O197": [0.14, 4.27, -1.09], "O82": [3.07, 3.66, 0.33], "Ga29": [-0.75, 3.9, -2.69], "O218": [4.44, 1.76, -0.78], "Zn47": [-2.5, 1.58, -3.85], "Ga33": [0.25, -4.91, -0.45], "O235": [2.8, -0.65, -4.03], "O90": [4.2, -2.76, -0.51], "O91": [4.22, -2.19, 2.14], "O253": [1.68, 2.12, -4.8], "O83": [3.3, 3.84, -2.74], "O259": [3.35, -4.75, 1.56]}}, "change of HSE06's formation energy in a cell of twice the area, eV": 0.16, "higher_forms_without_the_electronic_search": {"HSE06": [{"eV_higher": 0.16, "net_spin_moment_mu_B": 1, "new_bonds_angstrom": {"Ga12–N261": 1.93, "In26–N261": 2.28, "Zn41–O251": 2.09, "Zn42–O101": 2.12, "Zn51–O113": 2.05, "Zn57–O190": 2.12, "O64–Hf173": 2.09, "O85–N261": 1.33, "O89–Hf174": 2.34, "O136–Hf147": 2.51}, "broken_bonds_angstrom": {"Ga2–O91": 2.7, "Ga8–O211": 2.92, "In23–O196": 2.71, "Ga29–O251": 2.86, "Zn41–O85": 3.14, "Zn42–O112": 3.88, "Zn51–O209": 3.24, "Zn57–O85": 3.0, "O64–Hf180": 3.21, "O89–Hf173": 2.94, "O109–Hf147": 3.24, "Hf154–O217": 2.93}}], "r²SCAN": [{"eV_higher": 0.1, "net_spin_moment_mu_B": 1, "new_bonds_angstrom": {"Ga12–N261": 1.93, "In26–N261": 2.29, "Zn41–O251": 2.07, "Zn42–O66": 2.29, "Zn42–O101": 2.12, "Zn51–O113": 2.04, "Zn57–O190": 2.14, "O64–Hf173": 2.09, "O85–N261": 1.35, "O89–Hf174": 2.33, "O136–Hf147": 2.51}, "broken_bonds_angstrom": {"Ga2–O91": 2.69, "Ga8–O211": 2.88, "In23–O196": 2.67, "Ga29–O251": 2.91, "Zn41–O85": 3.17, "Zn42–O112": 3.95, "Zn51–O209": 3.24, "Zn57–O85": 2.95, "O64–Hf180": 3.19, "O89–Hf173": 2.94, "O109–Hf147": 3.26, "Hf154–O217": 2.87}}, {"eV_higher": 0.16, "net_spin_moment_mu_B": 1, "new_bonds_angstrom": {"Ga12–N261": 1.92, "In26–N261": 2.28, "Zn41–O251": 2.08, "Zn42–O101": 2.13, "Zn57–O190": 2.16, "O64–Hf173": 2.1, "O85–N261": 1.35, "O89–Hf174": 2.34, "O136–Hf147": 2.57}, "broken_bonds_angstrom": {"Ga8–O211": 2.92, "In23–O196": 2.72, "Ga29–O251": 2.88, "Zn41–O85": 3.15, "Zn42–O112": 3.96, "Zn57–O85": 2.94, "O64–Hf180": 3.17, "O89–Hf173": 2.92, "O109–Hf147": 3.26, "Hf154–O217": 2.86}}, {"eV_higher": 0.25, "net_spin_moment_mu_B": 1, "new_bonds_angstrom": {"Ga12–N261": 1.99, "Ga21–N261": 1.88, "In26–O196": 2.37, "Zn57–O190": 2.14, "O64–Hf173": 2.11, "O85–N261": 1.33, "O89–Hf174": 2.31, "O136–Hf147": 2.5}, "broken_bonds_angstrom": {"Ga2–O91": 2.59, "Ga21–O85": 2.66, "In23–O196": 3.62, "Zn42–O112": 2.85, "Zn57–O85": 2.76, "O64–Hf180": 3.12, "O89–Hf173": 2.84, "O109–Hf147": 3.19}}, {"eV_higher": 0.37, "net_spin_moment_mu_B": 1, "new_bonds_angstrom": {"Ga12–N261": 1.95, "In26–N261": 2.27, "Zn51–O113": 2.06, "Zn57–O190": 2.1, "O64–Hf173": 2.1, "O85–N261": 1.37, "O89–Hf174": 2.31, "O136–Hf147": 2.53}, "broken_bonds_angstrom": {"Ga2–O91": 2.69, "In23–O196": 2.66, "Zn41–O85": 2.49, "Zn42–O112": 2.91, "Zn51–O209": 3.26, "Zn57–O85": 3.08, "O64–Hf180": 3.13, "O89–Hf173": 2.92, "O109–Hf147": 3.23}}, {"eV_higher": 0.47, "net_spin_moment_mu_B": 1, "new_bonds_angstrom": {"Ga12–O235": 1.91, "Ga21–N261": 1.91, "In26–N261": 2.33, "Zn41–N261": 2.3, "Zn42–O69": 1.97, "O85–N261": 1.29, "Hf178–O242": 2.63}, "broken_bonds_angstrom": {"Ga8–O235": 2.95, "Ga21–O85": 2.94, "In39–O181": 2.78, "Zn41–O85": 2.91, "Zn42–O112": 3.66, "Zn42–O249": 2.65, "Zn43–O69": 3.36}}, {"eV_higher": 0.62, "net_spin_moment_mu_B": 1, "new_bonds_angstrom": {"Ga3–O78": 2.06, "Ga12–O235": 1.9, "Ga21–N261": 1.89, "In26–N261": 2.28, "Zn42–O101": 1.99, "Zn51–O95": 2.13, "O85–N261": 1.34, "Hf178–O242": 2.63}, "broken_bonds_angstrom": {"Ga3–O101": 2.95, "Ga8–O235": 3.1, "Ga21–O85": 2.71, "Zn42–O112": 4.02}}, {"eV_higher": 2.25, "net_spin_moment_mu_B": 1, "new_bonds_angstrom": {"Ga12–N261": 1.96, "Ga19–O121": 1.93, "Ga21–O82": 2.06, "In26–N261": 2.08, "O251–N261": 1.34}, "broken_bonds_angstrom": {"Ga19–O251": 3.15, "In26–O211": 3.39, "Ga29–O251": 2.65, "Zn59–O121": 3.23}}]}}, {"charge": "+1", "formation_energy_eV": {"HSE06": 2.01, "HISS": 1.49, "r²SCAN": 3.11}, "in_HSE06": {"net_spin_moment_mu_B": 0, "atoms": [{"atom": "N261", "bonds_angstrom": {"O85": 1.479, "Ga12": 1.925, "Zn51": 2.119, "In26": 2.194}, "bond_angles_degrees": [89.4, 106.0, 107.4, 109.3, 117.6, 125.6], "iao_charge": -0.65}, {"atom": "Zn51", "bonds_angstrom": {"O257": 1.9, "O113": 2.02, "N261": 2.119, "O196": 2.278}, "bond_angles_degrees": [75.3, 96.2, 103.1, 118.1, 118.8, 135.2], "iao_charge": 1.52, "iao_charge_in_the_clean_stack": 1.54}, {"atom": "O114", "bonds_angstrom": {"Ga33": 1.846, "Hf161": 2.163, "In23": 2.237}, "bond_angles_degrees": [96.4, 103.9, 140.9], "iao_charge": -0.86, "iao_charge_in_the_clean_stack": -0.94}, {"atom": "O209", "bonds_angstrom": {"Ga33": 1.749, "Zn59": 1.942, "In34": 2.072}, "bond_angles_degrees": [97.3, 123.4, 139.0], "iao_charge": -0.96, "iao_charge_in_the_clean_stack": -1.03}, {"atom": "Zn57", "bonds_angstrom": {"O73": 1.89, "O237": 1.896, "O190": 2.091, "O193": 2.095}, "bond_angles_degrees": [76.2, 88.0, 94.0, 96.3, 111.9, 154.0], "iao_charge": 1.51, "iao_charge_in_the_clean_stack": 1.52}, {"atom": "O85", "bonds_angstrom": {"N261": 1.479, "Ga21": 1.851, "Zn41": 2.2}, "bond_angles_degrees": [91.9, 107.8, 110.7], "iao_charge": -0.58, "iao_charge_in_the_clean_stack": -1.11}, {"atom": "O64", "bonds_angstrom": {"Hf146": 2.064, "Hf173": 2.12, "Hf159": 2.227}, "bond_angles_degrees": [98.4, 101.6, 155.1], "iao_charge": -0.8, "iao_charge_in_the_clean_stack": -0.82}, {"atom": "Hf180", "bonds_angstrom": {"O199": 2.063, "O87": 2.074, "O139": 2.075, "O239": 2.103, "O92": 2.144, "O246": 2.195}, "iao_charge": 1.6, "iao_charge_in_the_clean_stack": 1.6}], "new_bonds_angstrom": {"Ga12–N261": 1.92, "In26–N261": 2.19, "Zn51–O113": 2.02, "Zn51–N261": 2.12, "Zn57–O190": 2.09, "O64–Hf173": 2.12, "O85–N261": 1.48, "O89–Hf174": 2.36, "O136–Hf147": 2.73}, "broken_bonds_angstrom": {"Zn51–O114": 2.37, "Zn51–O209": 3.79, "Zn57–O85": 3.17, "O64–Hf180": 3.1, "O89–Hf173": 2.97, "O109–Hf147": 3.23}, "largest_move_of_a_host_atom_angstrom": {"within 5 Å": 1.46, "beyond": 0.64}, "localised_orbitals": [{"eV": 0.16, "spin": "both", "filling": 1.0, "share_on_the_near_atoms": 0.73, "largest_shares": {"N261": 0.31, "O85": 0.15, "Ga12": 0.05}}, {"eV": 0.39, "spin": "both", "filling": 1.0, "share_on_the_near_atoms": 0.86, "largest_shares": {"N261": 0.38, "O85": 0.17}}], "included_correction_for_periodic_images_eV": 0.05, "near_atoms_angstrom": {"N261": [-0.09, 0.6, 0.33], "Ga12": [1.54, 0.09, -0.56], "Zn51": [-0.2, -1.34, 1.18], "O196": [0.89, -1.64, -0.8], "O85": [-0.24, 1.75, 1.25], "In26": [-1.7, 0.77, -1.14], "O95": [-2.06, -1.17, -1.86], "O212": [3.01, -0.43, 0.4], "O113": [1.44, -1.43, 2.35], "O112": [2.12, 1.08, -2.04], "O191": [-3.02, 0.73, 0.51], "O257": [-1.87, -1.91, 1.89], "Ga21": [-0.13, 3.29, 0.23], "In34": [-0.34, -2.21, -2.51], "O251": [-1.58, 2.98, -0.9], "Ga11": [-3.24, -0.89, 1.24], "Zn41": [-2.37, 2.11, 1.69], "O211": [-0.6, 1.78, -3.08], "In23": [2.36, -2.71, 0.74], "O237": [2.68, 1.68, 2.16], "O114": [0.39, -3.64, 1.23], "O209": [-0.79, -3.96, -1.5], "Zn57": [1.7, 2.03, 3.74], "Ga33": [0.26, -4.67, -0.29], "O193": [2.07, 0.05, 4.32], "O73": [0.11, 2.24, 4.74], "Zn59": [-2.57, -4.21, -2.22], "Hf161": [-0.56, -4.84, 2.76], "Hf146": [-1.81, 2.88, 5.0], "O190": [2.95, 2.22, 5.4], "O239": [-0.74, 3.69, 6.77], "O64": [-3.3, 3.87, 6.02], "Hf173": [-3.23, -5.29, 4.98], "O139": [-1.95, -4.72, 6.43], "Hf159": [-4.31, 2.19, 7.09], "O92": [-1.0, -3.78, 8.56], "Hf180": [-1.41, 5.17, 8.1], "O87": [0.51, 4.94, 8.84], "O246": [-3.31, -4.92, 8.72], "O199": [-1.74, 3.97, 9.75]}}, "change of HSE06's formation energy in a cell of twice the area, eV": 0.15, "higher_forms_without_the_electronic_search": {"HSE06": [{"eV_higher": 0.12, "net_spin_moment_mu_B": 0, "new_bonds_angstrom": {"Ga12–N261": 1.94, "Ga21–N261": 1.89, "In26–N261": 2.33, "O85–N261": 1.46}, "broken_bonds_angstrom": {"Ga21–O85": 2.53, "Zn42–O112": 2.81}}], "r²SCAN": [{"eV_higher": 0.05, "net_spin_moment_mu_B": 0, "new_bonds_angstrom": {"Ga12–N261": 1.94, "Ga21–N261": 1.89, "In26–N261": 2.33, "O85–N261": 1.49}, "broken_bonds_angstrom": {"Ga21–O85": 2.53, "Zn42–O112": 2.81}}, {"eV_higher": 0.19, "net_spin_moment_mu_B": 0, "new_bonds_angstrom": {"Ga12–N261": 1.92, "In26–N261": 2.25, "Zn41–O251": 2.13, "Zn42–O101": 2.11, "Zn51–O113": 2.01, "Zn51–N261": 2.1, "O64–Hf173": 2.14, "O85–N261": 1.52, "O89–Hf174": 2.39, "O136–Hf147": 2.7}, "broken_bonds_angstrom": {"Ga2–O91": 2.6, "Ga8–O211": 2.84, "Ga29–O251": 2.75, "Zn41–O85": 2.86, "Zn42–O112": 3.8, "Zn51–O114": 2.35, "Zn51–O209": 3.85, "O64–Hf180": 2.98, "O89–Hf173": 2.88, "O109–Hf147": 3.09}}, {"eV_higher": 0.31, "net_spin_moment_mu_B": 0, "new_bonds_angstrom": {"Ga12–N261": 1.87, "In26–N261": 2.21, "Zn51–O113": 2.02, "Zn51–N261": 1.97, "O64–Hf173": 2.12, "O89–Hf174": 2.32, "O136–Hf147": 2.53, "O196–N261": 1.6}, "broken_bonds_angstrom": {"Ga2–O91": 2.64, "In23–O196": 3.1, "Zn51–O196": 2.71, "Zn51–O209": 3.6, "O64–Hf180": 2.98, "O89–Hf173": 2.87, "O109–Hf147": 3.13}}, {"eV_higher": 0.78, "net_spin_moment_mu_B": 0, "new_bonds_angstrom": {"Ga12–N261": 1.87, "Ga15–O76": 2.2, "In26–N261": 2.19, "Ga33–O197": 2.0, "Zn41–O251": 2.05, "Zn42–O66": 2.28, "Zn42–O101": 2.17, "O64–Hf173": 2.14, "O85–N261": 1.51, "O89–Hf174": 2.39, "O136–Hf147": 2.8}, "broken_bonds_angstrom": {"Ga8–O211": 2.9, "Ga20–O197": 2.99, "Ga29–O251": 2.96, "Zn41–O85": 3.01, "Zn42–O112": 4.01, "O64–Hf180": 2.97, "O89–Hf173": 2.93, "O109–Hf147": 3.18}}, {"eV_higher": 1.12, "net_spin_moment_mu_B": 0, "new_bonds_angstrom": {"Ga3–O78": 2.07, "Ga12–O235": 1.92, "Ga21–N261": 1.86, "In26–N261": 2.2, "Zn42–O101": 1.99, "Zn51–O95": 2.11, "O85–N261": 1.53}, "broken_bonds_angstrom": {"Ga3–O101": 2.98, "Ga8–O235": 3.12, "Ga21–O85": 2.48, "Zn42–O112": 3.99}}, {"eV_higher": 2.15, "net_spin_moment_mu_B": 0, "new_bonds_angstrom": {"Ga12–N261": 1.87, "Ga21–N261": 2.0, "In26–N261": 2.18, "Zn57–O113": 2.0, "Zn57–N261": 2.11, "O73–Hf164": 2.28, "Hf171–O255": 2.5, "Hf173–O201": 2.27, "Hf178–O242": 2.11}, "broken_bonds_angstrom": {"Ga2–O91": 2.58, "Zn57–O73": 3.28, "Zn57–O193": 2.98, "Hf164–O201": 3.48, "Hf172–O242": 3.41, "Hf176–O221": 2.89}}]}}, {"charge": "0", "formation_energy_eV": {"HSE06": 4.28, "HISS": 4.13, "r²SCAN": 4.29}, "in_HSE06": {"net_spin_moment_mu_B": 1, "atoms": [{"atom": "N261", "bonds_angstrom": {"Ga12": 1.872, "Zn51": 1.984, "In26": 2.134}, "bond_angles_degrees": [106.3, 121.4, 122.0], "iao_charge": -0.81}, {"atom": "Zn51", "bonds_angstrom": {"O257": 1.897, "N261": 1.984, "O113": 2.016, "O114": 2.085}, "bond_angles_degrees": [79.5, 93.9, 105.2, 119.3, 122.2, 132.7], "iao_charge": 1.51, "iao_charge_in_the_clean_stack": 1.54}, {"atom": "O196", "bonds_angstrom": {"Ga12": 1.835, "In34": 2.142, "In23": 2.388}, "bond_angles_degrees": [91.7, 115.5, 142.9], "iao_charge": -0.82, "iao_charge_in_the_clean_stack": -0.9}, {"atom": "O209", "bonds_angstrom": {"Ga33": 1.748, "Zn59": 1.93, "In34": 2.064}, "bond_angles_degrees": [97.9, 121.2, 140.8], "iao_charge": -0.97, "iao_charge_in_the_clean_stack": -1.03}, {"atom": "Zn59", "bonds_angstrom": {"O104": 1.892, "O209": 1.93, "O188": 1.968, "O80": 2.083}, "bond_angles_degrees": [82.0, 91.9, 95.3, 99.8, 131.4, 166.6], "iao_charge": 1.54, "iao_charge_in_the_clean_stack": 1.54}, {"atom": "O121", "bonds_angstrom": {"Ga17": 1.817, "Ga29": 1.917, "Ga19": 2.139}, "bond_angles_degrees": [101.8, 122.0, 130.1], "iao_charge": -0.82, "iao_charge_in_the_clean_stack": -0.87}, {"atom": "O64", "bonds_angstrom": {"Hf146": 2.074, "Hf173": 2.141, "Hf159": 2.226}, "bond_angles_degrees": [97.8, 100.9, 151.3], "iao_charge": -0.81, "iao_charge_in_the_clean_stack": -0.82}, {"atom": "Hf180", "bonds_angstrom": {"O139": 2.068, "O199": 2.071, "O87": 2.075, "O239": 2.102, "O92": 2.167, "O246": 2.217}, "iao_charge": 1.6, "iao_charge_in_the_clean_stack": 1.6}], "new_bonds_angstrom": {"Ga12–N261": 1.87, "In26–N261": 2.13, "Zn51–O113": 2.02, "Zn51–N261": 1.98, "O64–Hf173": 2.14, "O89–Hf174": 2.34, "O136–Hf147": 2.76}, "broken_bonds_angstrom": {"Zn51–O196": 3.01, "Zn51–O209": 3.65, "Zn59–O121": 2.63, "O64–Hf180": 2.93, "O89–Hf173": 2.92, "O109–Hf147": 3.11}, "largest_move_of_a_host_atom_angstrom": {"within 5 Å": 1.42, "beyond": 0.52}, "hirshfeld_spins": {"N261": 0.77}, "hyperfine_couplings_MHz": [{"atom": "In26", "isotope": "In-115", "isotropic": -228.9, "principal_values": [-236.7, -228.4, -221.5]}, {"atom": "Ga12", "isotope": "Ga-69", "isotropic": -166.7, "principal_values": [-173.9, -169.6, -156.6]}, {"atom": "N261", "isotope": "N-14", "isotropic": 34.2, "principal_values": [-5.5, -5.0, 113.1]}, {"atom": "O196", "isotope": "O-17", "isotropic": -12.9, "principal_values": [-48.5, 4.7, 5.1]}], "localised_orbitals": [{"eV": 0.31, "spin": "down", "filling": 1.0, "share_on_the_near_atoms": 0.74, "largest_shares": {"N261": 0.28, "O196": 0.12, "O95": 0.08, "O191": 0.07}}, {"eV": 3.66, "spin": "down", "filling": 0.0, "share_on_the_near_atoms": 0.88, "largest_shares": {"N261": 0.59, "O196": 0.1}}], "included_correction_for_periodic_images_eV": -0.02, "near_atoms_angstrom": {"N261": [0.0, 0.0, 0.0], "Ga12": [1.69, -0.16, -0.79], "Zn51": [-0.17, -1.52, 1.26], "In26": [-1.67, 0.75, -1.1], "O196": [1.39, -1.9, -1.28], "O85": [-0.31, 2.26, 1.78], "O191": [-2.89, 0.76, 0.61], "O95": [-2.03, -1.16, -1.97], "O212": [3.06, -0.51, 0.39], "O113": [1.49, -1.44, 2.41], "O112": [2.19, 1.05, -2.12], "O257": [-1.87, -1.94, 1.98], "Ga21": [-0.12, 3.35, 0.38], "In34": [-0.3, -2.21, -2.57], "O251": [-1.54, 2.94, -0.8], "Ga11": [-3.17, -0.86, 1.3], "O211": [-0.56, 1.73, -3.05], "O114": [0.44, -3.51, 1.17], "In23": [2.46, -2.72, 0.69], "O209": [-0.84, -3.86, -1.46], "Ga29": [-0.53, 3.52, -2.49], "Ga33": [0.27, -4.59, -0.32], "Ga19": [-3.11, 4.07, -0.77], "Zn59": [-2.61, -4.11, -2.2], "O188": [-1.71, -3.46, -3.83], "O121": [-2.25, 4.33, -2.71], "O80": [-4.28, -2.88, -2.2], "Hf146": [-1.8, 2.91, 5.04], "O104": [-3.27, -5.12, -0.74], "Ga17": [-3.27, 4.53, -4.2], "O239": [-0.65, 3.73, 6.72], "Hf173": [-3.25, -5.26, 4.99], "O64": [-3.25, 3.92, 6.13], "O139": [-1.95, -4.68, 6.43], "Hf159": [-4.31, 2.23, 7.1], "O92": [-1.01, -3.77, 8.57], "Hf180": [-1.41, 5.16, 8.05], "O87": [0.49, 4.97, 8.85], "O246": [-3.32, -4.91, 8.71], "O199": [-1.75, 3.97, 9.71]}}, "change of HSE06's formation energy in a cell of twice the area, eV": 0.1, "higher_forms_without_the_electronic_search": {"HSE06": [{"eV_higher": 0.24, "net_spin_moment_mu_B": 1, "new_bonds_angstrom": {"Ga12–N261": 1.85, "Ga21–N261": 2.0, "In26–N261": 2.13}}], "r²SCAN": [{"eV_higher": 0.16, "net_spin_moment_mu_B": 1, "new_bonds_angstrom": {"Ga12–N261": 1.84, "Ga21–N261": 1.98, "In26–N261": 2.13}}, {"eV_higher": 0.31, "net_spin_moment_mu_B": 1, "new_bonds_angstrom": {"Ga12–N261": 1.85, "Ga21–N261": 1.99, "In26–N261": 2.15, "Zn51–O113": 2.06, "O64–Hf173": 2.16, "O89–Hf174": 2.34, "O136–Hf147": 2.71}, "broken_bonds_angstrom": {"Ga2–O91": 2.61, "Zn51–O209": 3.29, "O64–Hf180": 2.92, "O89–Hf173": 2.88, "O109–Hf147": 3.06}}]}}, {"charge": "−1", "formation_energy_eV": {"HSE06": 6.81, "HISS": 7.62, "r²SCAN": 5.85}, "in_HSE06": {"net_spin_moment_mu_B": 0, "atoms": [{"atom": "N261", "bonds_angstrom": {"Ga12": 1.844, "Zn51": 1.937, "Ga21": 2.052, "In26": 2.117}, "bond_angles_degrees": [93.3, 99.2, 103.8, 116.5, 118.1, 125.0], "iao_charge": -1.08}, {"atom": "Ga2", "bonds_angstrom": {"O78": 1.898, "O90": 1.906, "O212": 1.922, "O249": 1.939, "O195": 2.134}, "iao_charge": 1.07, "iao_charge_in_the_clean_stack": 1.06}, {"atom": "O91", "bonds_angstrom": {"Hf147": 1.977, "Hf144": 2.074, "In23": 2.396}, "bond_angles_degrees": [90.7, 102.1, 155.0], "iao_charge": -0.77, "iao_charge_in_the_clean_stack": -0.76}, {"atom": "Zn51", "bonds_angstrom": {"O257": 1.899, "N261": 1.937, "O113": 1.994}, "bond_angles_degrees": [104.2, 119.9, 131.5], "iao_charge": 1.47, "iao_charge_in_the_clean_stack": 1.54}, {"atom": "O114", "bonds_angstrom": {"Ga33": 1.872, "Hf161": 2.061, "In23": 2.258}, "bond_angles_degrees": [95.1, 106.2, 141.4], "iao_charge": -0.8, "iao_charge_in_the_clean_stack": -0.94}, {"atom": "O196", "bonds_angstrom": {"Ga12": 1.845, "In34": 2.112, "In23": 2.211}, "bond_angles_degrees": [98.0, 119.6, 138.1], "iao_charge": -0.82, "iao_charge_in_the_clean_stack": -0.9}, {"atom": "O209", "bonds_angstrom": {"Ga33": 1.774, "Zn59": 1.941, "In34": 2.097}, "bond_angles_degrees": [95.5, 126.0, 137.0], "iao_charge": -0.97, "iao_charge_in_the_clean_stack": -1.03}], "new_bonds_angstrom": {"Ga12–N261": 1.84, "Ga21–N261": 2.05, "In26–N261": 2.12, "Zn51–O113": 1.99, "Zn51–N261": 1.94, "Zn60–O213": 2.29}, "broken_bonds_angstrom": {"Ga2–O91": 2.71, "Zn51–O114": 3.39, "Zn51–O196": 3.22, "Zn51–O209": 4.75}, "largest_move_of_a_host_atom_angstrom": {"within 5 Å": 2.33, "beyond": 0.49}, "localised_orbitals": [{"eV": 1.01, "spin": "both", "filling": 1.0, "share_on_the_near_atoms": 0.9, "largest_shares": {"N261": 0.34, "O85": 0.32}}], "included_correction_for_periodic_images_eV": 0.07, "near_atoms_angstrom": {"N261": [0.21, 0.77, -0.05], "Zn51": [-0.13, -0.44, 1.42], "Ga12": [1.68, -0.06, -0.79], "In26": [-1.6, 0.74, -1.15], "O196": [1.28, -1.83, -1.11], "Ga21": [0.06, 2.78, 0.35], "O257": [-1.63, -1.51, 1.86], "O95": [-1.99, -1.23, -1.84], "O113": [1.4, -1.34, 2.33], "O191": [-2.89, 0.82, 0.54], "O85": [-0.39, 2.26, 2.08], "O212": [3.07, -0.52, 0.37], "O112": [2.31, 1.02, -2.2], "In34": [-0.28, -2.32, -2.46], "O251": [-1.49, 2.98, -0.81], "Ga11": [-3.2, -0.8, 1.23], "In23": [2.23, -2.7, 0.69], "O211": [-0.55, 1.78, -3.11], "O114": [0.33, -3.79, 1.22], "Hf144": [3.26, -0.3, 2.52], "O209": [-0.67, -4.14, -1.5], "O78": [-4.47, -1.82, 0.51], "Ga33": [0.35, -4.91, -0.27], "Ga2": [4.9, -1.0, 0.02], "O90": [4.25, -2.72, -0.46], "O91": [3.98, -2.22, 2.25], "O195": [5.1, 0.49, 1.54], "Zn59": [-2.5, -4.28, -2.11], "Hf161": [-0.53, -4.88, 2.75], "O249": [5.41, -0.39, -1.75], "Hf147": [4.51, -4.03, 2.84]}}, "change of HSE06's formation energy in a cell of twice the area, eV": -0.02, "higher_forms_without_the_electronic_search": {"r²SCAN": [{"eV_higher": 0.5, "net_spin_moment_mu_B": 0, "new_bonds_angstrom": {"Ga12–N261": 1.79, "Ga21–N261": 1.93, "In26–N261": 2.07}}, {"eV_higher": 0.59, "net_spin_moment_mu_B": 0, "new_bonds_angstrom": {"Ga12–N261": 1.83, "Ga21–N261": 2.0, "In26–N261": 2.12, "Zn57–O113": 2.11, "Zn57–N261": 2.04, "O64–Hf173": 2.27, "O73–Hf164": 2.32, "Hf171–O255": 2.5, "Hf178–O242": 2.12}, "broken_bonds_angstrom": {"Zn57–O73": 3.23, "Zn57–O193": 3.09, "O89–Hf173": 3.04, "Hf172–O242": 3.44}}]}}], "agreement_of_the_functionals": {"formation_energies_of_one_sign": "5 of 7"}, "run_times": ["r²SCAN relaxation in our DFT code, 54 runs (260 atoms): 227 to 1,711 s each on 16 vCPUs (AMD EPYC, Intel Xeon).", "search of the defect's forms with the learned potential PET-MAD, 2 runs (260 atoms): 239 to 303 s each on 16 vCPUs (AMD EPYC).", "r²SCAN single point with a search for lower states in our DFT code, 11 runs (260 atoms): 201 to 482 s each on 32 vCPUs (AMD EPYC, Intel Xeon).", "r²SCAN rough single points on the proposed forms in our DFT code, 4 runs (260 atoms): 119 to 262 s each on 16 vCPUs (AMD EPYC).", "relaxations with a learned potential, and not DFT, 12 runs (260 atoms): 8 to 24 s each on one shared H100.", "HSE06 relaxation in our DFT code, 2 runs (260 atoms): 405 to 495 s each on 32 vCPUs (AMD EPYC, Intel Xeon).", "HSE06 single point with a search for lower states in our DFT code (260 atoms): 1,134 s on 32 vCPUs (AMD EPYC).", "HSE06 relaxation in our DFT code, 12 runs (260 to 520 atoms): 27 to 218 s each on one H100.", "HSE06 relaxation in our DFT code, 8 runs (260 to 520 atoms): 23 to 54 s each on one H200.", "HSE06 single point with a search for lower states in our DFT code, 13 runs (260 atoms): 57 to 383 s each on one H100.", "HSE06 single point with a search for lower states in our DFT code, 3 runs (260 atoms): 58 to 63 s each on one H200.", "HISS single point with a search for lower states in our DFT code, 4 runs (260 atoms): 68 to 85 s each on one H100.", "HISS single point with a search for lower states in our DFT code (260 atoms): 1,857 s on 32 vCPUs (Intel Xeon).", "HISS single point with a search for lower states in our DFT code, 3 runs (260 atoms): 81 to 96 s each on one H200.", "TASK single point with a search for lower states in our DFT code, 6 runs (260 atoms): 219 to 559 s each on 32 vCPUs (AMD EPYC, Intel Xeon).", "TASK single point with a search for lower states in our DFT code, 2 runs (260 atoms): 18 s each on one H100."]}